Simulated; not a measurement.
{"material": "amorphous Cu₃₈N₃₂Zr₃₀", "family": "amorphous metals", "design": {"base": "Zr", "second": "Cu", "second_percent": 38, "third": "N", "third_percent": 32, "fourth": null, "fourth_percent": 0}, "nominal_atomic_percent": {"Cu": 38.0, "N": 32.0, "Zr": 30.0}, "method": "One cell of this glass, which learned potentials quenched from the melt and DFT then relaxed. One cell's values scatter about the glass's. Where there is nitrogen, springs keep its atoms from pairing while a cell is hot, so a real melt might lose that nitrogen as gas. So fast a quench leaves more disorder than a real glass has, and the composition may really crystallise or unmix. VASP then calculated the cells in r²SCAN at one k-point, without spin. A cell counts as relaxed if no force is over 0.15 eV/Å. For the moduli, our DFT code relaxed the atoms of this cell further, to a tolerance of 0.01 eV/Å, in r²SCAN at one k-point, at VASP's volume and with spin treated as in VASP. No atom moved by more than 0.03 Å. Our DFT code then relaxed the atoms again under each of six strains, at ±1%. A cell gives no moduli if an atom then moves by over 0.15 Å. One k-point is coarse for a metal, so a finer mesh could move the moduli either way. The moduli are Voigt's averages, an upper bound. Neighbours are counted within the mean of their solid-angle shells (but within 0.4 Å of the sum of their covalent radii for a pair with N), and their means are over the atoms. The mean bond length averages each kind of bond's median. The formation energy is from the elements' crystals and molecules, whose runs had their own cutoff and k-meshes, with no correction.", "check_against_measurements": {"summary": "Against measurements on amorphous metals, this method's mean error, and its root-mean-square error in a change, were: density 3% high and 9% (31 cases); Young's modulus 9% low and 17% (58 cases, and 2 with no value). Over amorphous materials of all sorts, they were 1% high and 2% for 50 bond lengths, and 1% high and 13% for 53 coordination numbers. No formation energy or thermal conductivity was compared. Magnetisations were compared almost only for alloys rich in Fe, Co and Ni. The spins start parallel, so a dilute alloy can keep a moment here and really be no ferromagnet, as Co₄₅Y₅₅ did, with 0.12 T. Moduli for which DFT relaxed the atoms under strain, as here, weren't compared with measurements. In those that were, a learned potential proposed how the atoms shift, which relaxes them less fully, and so gives stiffer values. So this record's method is probably further below measured moduli, on average, than that comparison shows.", "properties": {"density": {"bar": "missed, with an error in a change of 9%, against a bar of 5.5% and 80% for predicting no change", "least_change_taken_as_resolved": "10%"}, "Young's modulus": {"bar": "unchecked", "least_change_taken_as_resolved": "22%"}}}, "caution": "Some of these results are doubtful; see the notes after them.", "atoms_in_the_cell": {"Cu": 38, "N": 32, "Zr": 30}, "density_g_per_cm3": 6.776, "youngs_modulus_gpa": 97.901, "mean_coordination": 8.86, "mean_bond_length_angstrom": 2.581, "formation_energy_ev_per_atom": -0.838, "bulk_modulus_gpa": 125.275, "shear_modulus_gpa": 35.737, "failures": [], "structure_from_the_learned_potential": {"cubic_cell_side_angstrom": 11.151, "positions_angstrom": {"Cu": [[9.156, 6.881, 5.083], [3.679, 1.426, 3.555], [2.523, 3.503, 2.143], [1.266, 1.509, 1.42], [7.976, 3.43, 2.021], [3.154, 5.026, 9.488], [10.986, 6.185, 0.658], [3.739, 1.659, 1.064], [6.209, 5.16, 1.663], [0.332, 3.741, 0.48], [9.824, 3.723, 6.572], [10.035, 6.148, 7.245], [6.64, 2.366, 3.804], [9.927, 2.068, 1.331], [7.909, 5.187, 6.353], [2.197, 5.392, 0.451], [9.864, 4.737, 2.274], [7.498, 0.92, 1.856], [6.133, 2.727, 0.718], [0.282, 2.973, 3.027], [9.785, 6.351, 9.635], [4.811, 3.467, 2.767], [5.786, 7.489, 2.49], [4.329, 4.196, 0.339], [3.843, 5.845, 2.202], [2.394, 2.989, 10.607], [8.51, 3.827, 4.415], [8.485, 4.44, 8.616], [1.1, 5.431, 2.69], [6.113, 4.582, 4.672], [9.13, 4.292, 11.04], [7.805, 6.088, 3.258], [0.389, 1.572, 10.308], [0.872, 5.806, 9.666], [10.702, 3.655, 9.243], [6.728, 4.638, 10.401], [10.748, 4.672, 4.585], [10.19, 7.034, 2.885]], "N": [[8.416, 1.325, 7.967], [0.694, 0.166, 8.918], [6.861, 7.956, 10.457], [10.231, 10.342, 3.167], [8.148, 10.435, 4.89], [3.871, 8.441, 9.392], [0.285, 2.806, 7.223], [3.969, 11.119, 11.11], [2.074, 6.132, 6.337], [0.91, 9.346, 0.166], [5.905, 5.842, 9.04], [8.924, 8.85, 1.045], [6.0, 0.469, 6.325], [2.646, 9.618, 2.801], [3.578, 0.167, 8.118], [6.36, 10.615, 9.062], [4.112, 8.027, 1.207], [3.44, 8.864, 6.561], [9.67, 9.913, 7.435], [11.003, 0.499, 5.513], [5.446, 8.88, 4.101], [4.926, 5.911, 5.753], [2.467, 6.814, 3.6], [2.641, 0.618, 5.166], [1.087, 9.103, 5.136], [6.627, 8.506, 7.163], [9.247, 10.704, 10.299], [6.827, 1.146, 11.005], [2.962, 3.41, 6.204], [6.595, 10.247, 1.959], [1.288, 8.943, 8.352], [5.449, 2.643, 7.929]], "Zr": [[5.143, 1.101, 9.678], [10.559, 9.179, 9.163], [7.414, 7.105, 8.544], [4.456, 10.091, 1.698], [4.122, 1.541, 6.56], [8.564, 1.603, 10.125], [6.327, 7.408, 5.403], [8.255, 6.963, 0.596], [10.43, 10.423, 0.979], [10.083, 9.561, 5.418], [7.633, 10.526, 7.352], [2.56, 7.451, 8.017], [4.898, 7.073, 10.63], [2.276, 10.333, 9.978], [5.085, 4.688, 7.599], [9.354, 1.065, 3.96], [8.174, 9.201, 2.944], [1.928, 10.346, 6.807], [7.174, 2.409, 6.716], [2.015, 7.998, 1.545], [3.376, 8.53, 4.463], [1.193, 2.268, 5.381], [1.193, 10.807, 3.684], [7.342, 10.005, 10.985], [3.301, 5.045, 4.813], [10.472, 0.952, 7.581], [0.782, 6.989, 5.002], [6.185, 10.96, 4.403], [1.566, 4.439, 7.451], [4.866, 9.535, 7.998]]}}, "structure_relaxed_by_dft": {"cubic_cell_side_angstrom": 11.112, "positions_angstrom": {"Cu": [[9.124, 6.848, 4.995], [3.661, 1.44, 3.548], [2.492, 3.503, 2.15], [1.235, 1.524, 1.422], [7.875, 3.499, 2.064], [3.414, 5.102, 9.45], [10.954, 6.158, 0.606], [3.665, 1.708, 1.006], [6.168, 5.176, 1.61], [0.278, 3.736, 0.469], [9.774, 3.645, 6.535], [9.95, 6.082, 7.121], [6.669, 2.375, 3.861], [9.828, 2.133, 1.396], [7.795, 5.12, 6.311], [2.23, 5.39, 0.443], [9.831, 4.712, 2.248], [7.518, 0.964, 1.875], [6.133, 2.726, 0.703], [0.274, 2.947, 3.101], [9.811, 6.261, 9.522], [4.829, 3.413, 2.739], [5.731, 7.489, 2.437], [4.295, 4.146, 0.401], [3.832, 5.79, 2.186], [2.331, 3.111, 10.503], [8.529, 3.841, 4.396], [8.443, 4.41, 8.547], [1.065, 5.45, 2.628], [6.106, 4.633, 4.497], [9.023, 4.278, 10.964], [7.755, 6.113, 3.18], [0.423, 1.535, 10.271], [0.963, 5.69, 9.64], [10.676, 3.579, 9.161], [6.58, 4.641, 10.261], [10.754, 4.66, 4.593], [10.156, 7.012, 2.808]], "N": [[8.352, 1.268, 7.939], [0.722, 0.11, 8.924], [6.865, 7.886, 10.364], [10.246, 10.3, 3.169], [8.154, 10.364, 4.9], [3.835, 8.474, 9.4], [0.286, 2.81, 7.324], [3.967, 0.006, 0.001], [2.056, 6.153, 6.32], [0.915, 9.327, 0.196], [5.449, 5.8, 8.958], [8.944, 8.812, 1.039], [5.907, 0.321, 6.345], [2.616, 9.596, 2.829], [3.546, 0.15, 8.144], [6.346, 10.529, 9.081], [4.113, 8.109, 1.228], [3.43, 8.815, 6.55], [9.617, 9.795, 7.479], [11.018, 0.454, 5.621], [5.445, 8.854, 4.075], [4.867, 5.939, 5.541], [2.47, 6.768, 3.543], [2.643, 0.664, 5.174], [1.091, 9.061, 5.117], [6.617, 8.41, 7.176], [9.256, 10.728, 10.289], [6.82, 1.138, 10.994], [3.032, 3.451, 6.234], [6.622, 10.237, 1.978], [1.26, 8.882, 8.327], [5.426, 2.617, 7.883]], "Zr": [[5.143, 1.062, 9.656], [10.55, 9.096, 9.202], [7.252, 6.906, 8.496], [4.44, 10.152, 1.761], [4.102, 1.486, 6.578], [8.549, 1.619, 10.085], [6.322, 7.402, 5.363], [8.264, 6.916, 0.522], [10.436, 10.433, 0.991], [10.073, 9.541, 5.464], [7.592, 10.422, 7.343], [2.564, 7.435, 8.016], [4.909, 7.143, 10.674], [2.317, 10.267, 9.947], [4.976, 4.594, 7.321], [9.357, 1.084, 3.958], [8.222, 9.156, 2.949], [1.895, 10.311, 6.798], [7.158, 2.388, 6.716], [2.018, 8.025, 1.54], [3.387, 8.454, 4.46], [1.159, 2.27, 5.46], [1.209, 10.834, 3.712], [7.336, 9.995, 10.974], [3.244, 4.985, 4.701], [10.43, 0.915, 7.644], [0.781, 6.964, 4.97], [6.213, 10.966, 4.387], [1.603, 4.477, 7.446], [4.848, 9.506, 7.947]]}}, "notes_on_the_results": {"known_limit": "A later test found that the cells of amorphous Cu₃₈N₃₂Zr₃₀ have partly unmixed. On average, Cu is 66% of the atoms in a cell's richer half and 9% in the other, where a random mix would give about 46% and 30%. The means over the cells may therefore depend on their size, and needn't be a uniform film's."}, "run_times": ["tight r²SCAN relaxation in our DFT code, 6 runs (100 atoms): 24 to 117 s each on 16 vCPUs (AMD EPYC, Intel Xeon).", "r²SCAN relaxations in our DFT code at a strain of each sign, 16 runs (100 atoms): 50 to 132 s each on 16 vCPUs (AMD EPYC, Intel Xeon)."]}